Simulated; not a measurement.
{"formula": "BaVSi2O7", "space_group": "Cmcm", "property": "lattice thermal conductivity", "of": {"temperature_K": 300}, "method": {"name": "the phonons' Boltzmann equation with three-phonon, four-phonon and isotope scattering but none by spins, and wave-like tunnelling between branches, on forces from r²SCAN+U", "program": "The DFT code, phono3py 4.13 and FourPhonon 1.3, with our own scripts for the force constants", "known_error": "In our test of r²SCAN near 300 K on 44 crystals that are bonded in three dimensions, it lay typically 13% above single crystals' measured values and 50% above polycrystals', and one in ten was off by a factor of 2. None of those was a metal or a magnet, or held hydrogen."}, "notes": ["The crystal is taken as perfectly ordered, and any mixing of its elements on one kind of site, as in a solid solution, would usually lower the conductivity, and greatly if their masses differ widely.", "The conductivity is a mean over directions, for the perfect lattice as it is at 0 K, whether or not that survives to this temperature.", "The force constants were fitted to the forces in 32 randomly displaced supercells, with Born charges found by perturbation theory with PBEsol+U, on the crystal as relaxed in that, with a U of 2.4 eV on V.", "The strongest bonds set the cubic forces' share, which says little of a loosely held atom.", "The carriers' medians are weighted by the heat that each mode carries, and that of the free path needn't be the product of the other two. These medians follow whichever modes still carry the heat, so more scattering can raise them.", "The carriers' speed along a direction is only its part that way, and the figures that name no direction are of the mean.", "Branches are counted from the lowest at each wavevector.", "The phonons' mesh has 378 wavevectors, and a listed mode's share of the heat is that of all its equivalent wavevectors together. The modes nearest Γ also stand for the longer waves that the mesh misses, so their shares, and those of the lowest frequencies, depend on the mesh.", "Tunnelling between branches is in the conductivity, and is left out of the shares of the heat and of the medians.", "The grains' walls are taken to scatter every phonon. The values by axis within one grain have the bulk crystal's tunnelling.", "An element's sites are numbered in the order in which the structure lists them.", "The heat capacity and the diffusivity too are the vibrations' alone.", "Wavevectors q are in the reciprocal axes of the conventional cell. After ≡ comes the shortest equivalent one.", "The remaining notes are on the crystal's structure and ground state.", "The crystal's relaxation began in space group Ama2 with 22 atoms in the primitive cell, and ended within 0.03 Å of the higher symmetry of space group Cmcm.", "r²SCAN+U can choose the wrong magnetic order, or give one to a crystal that really has none.", "A U can give moments to a compound with one d electron that really has none, as it does the metal SrVO₃, and VO₂, whose ions really pair."], "values": {"conductivity_W_per_m_K": 6.4, "conductivity_by_axis_W_per_m_K": {"a": 7.8, "b": 3.5, "c": 7.8}, "isotopically_pure_conductivity_W_per_m_K": 6.4, "conductivity_in_100_nm_grains_W_per_m_K": 4.4, "conductivity_by_axis_within_one_100_nm_grain_W_per_m_K": {"a": 5.5, "b": 2.2, "c": 5.4}, "frequency_below_which_heat_is_carried_in_100_nm_grains_cm-1": {"50%": 96, "90%": 391}, "percent_of_heat_by_the_lowest_three_branches_in_100_nm_grains": 46, "lattice_thermal_diffusivity_mm2_per_s": 3.0, "isochoric_heat_capacity_MJ_per_m3_K": 2.13, "heat_carriers": {"median_free_path_nm": 36, "median_speed_km_per_s": 3.3, "median_lifetime_ps": 12, "percent_of_heat_capacity_that_carries_half_the_heat": 0.94}, "heat_carriers_along_the_best_direction": {"median_speed_km_per_s": 2.8, "median_lifetime_ps": 11, "percent_of_heat_capacity_that_carries_half_the_heat": 0.78}, "heat_carriers_along_the_worst_direction": {"median_speed_km_per_s": 2.7, "median_lifetime_ps": 15, "percent_of_heat_capacity_that_carries_half_the_heat": 0.23}, "frequency_below_which_heat_is_carried_cm-1": {"50%": 68, "90%": 339}, "percent_of_heat_by_frequency_cm-1": {"0 to 50": 27, "50 to 100": 40, "100 to 150": 6, "150 to 200": 4, "200 to 250": 4, "250 to 300": 4, "300 to 350": 6, "350 to 400": 2, "400 to 450": 2, "over 450": 5}, "percent_of_heat_by_branch": {"1": 18, "2": 24, "3": 20, "4": 3, "5": 2, "6": 1, "7 to 66": 32}, "modes_that_carry_the_most_heat": [{"branch": 3, "at": "q = (1/9, 0, 0)", "equivalent_wavevectors": 2, "frequency_cm-1": 50, "speed_km_per_s": 6.6, "lifetime_ps": 38, "percent_of_heat": 3.8}, {"branch": 3, "at": "q = (0, 0, 1/7)", "equivalent_wavevectors": 2, "frequency_cm-1": 52, "speed_km_per_s": 7.1, "lifetime_ps": 34, "percent_of_heat": 3.7}, {"branch": 2, "at": "q = (1/9, 0, 1/7)", "equivalent_wavevectors": 4, "frequency_cm-1": 43, "speed_km_per_s": 4.1, "lifetime_ps": 49, "percent_of_heat": 3.1}, {"branch": 2, "at": "q = (1/9, 1/3, 1/7)", "equivalent_wavevectors": 8, "frequency_cm-1": 47, "speed_km_per_s": 3.7, "lifetime_ps": 25, "percent_of_heat": 2.4}, {"branch": 3, "at": "q = (1/9, 1/3, 1/7)", "equivalent_wavevectors": 8, "frequency_cm-1": 74, "speed_km_per_s": 5.4, "lifetime_ps": 12, "percent_of_heat": 2.4}, {"branch": 2, "at": "q = (0, 0, 1/7)", "equivalent_wavevectors": 2, "frequency_cm-1": 29, "speed_km_per_s": 4.1, "lifetime_ps": 63, "percent_of_heat": 2.4}, {"branch": 3, "at": "q = (1/9, 0, 1/7)", "equivalent_wavevectors": 4, "frequency_cm-1": 68, "speed_km_per_s": 5.9, "lifetime_ps": 17, "percent_of_heat": 2.3}, {"branch": 3, "at": "q = (1/9, 1/3, 0)", "equivalent_wavevectors": 4, "frequency_cm-1": 59, "speed_km_per_s": 5.8, "lifetime_ps": 16, "percent_of_heat": 2.1}], "heat_capacity_weighted_anharmonic_linewidth_percent_of_frequency": 1.6, "cubic_forces_at_classical_thermal_displacements_percent_of_harmonic": 14, "four_phonon_percent_of_heat_carrying_phonons_scattering": 11, "tunnelling_percent_of_conductivity": 6}, "structure": {"cell": {"a": 5.357, "b": 15.298, "c": 7.099}, "sites": [["Ba", "4c", 0, 0.2933, 0.25], ["V", "4c", 0, 0.6047, 0.25], ["Si", "8f", 0, 0.1038, 0.5237], ["O", "4a", 0, 0, 0], ["O", "4c", 0, 0.5003, 0.25], ["O", "4c", 0, 0.869, 0.25], ["O", "16h", 0.2498, 0.1472, 0.0624]], "relaxed_in": "r²SCAN+U (U = 1 eV on V)", "starting_structure": "a calculated one from the Materials Project"}, "ground_state": {"method": "r²SCAN+U", "program": "dft", "energy_above_hull_meV_per_atom": 0, "magnetic_order": "antiferromagnetic"}, "notes_on_the_results": {"notes": ["The forces are those of the antiferromagnetic state that was calculated, at 0 K. Its spins or orbitals then have less symmetry than the crystal, so the fit averages the force constants over their domains, and misses the harmonic forces by 0.4%. Heat that the spins carry is left out, and so is their scattering of phonons. That scattering would lower the lattice's part, above all where the spins are disordered. In our test at 300 K, MnF₂, MnO and MnTe, and NiO and Fe₂O₃ with a U, came out at 0.7 to 1.4 times their measured conductivities, but Cr₂O₃ at 3.4 times.", "The conductivity would be 13% higher without four-phonon scattering, and unchanged in the relaxation-time approximation.", "Our own correction for the longest sound waves, which phono3py's mesh samples poorly, gives 14% of the conductivity.", "Tunnelling isn't calculated again for the mean values without four-phonon scattering, with one isotope of each element and in grains, but is held at 0.36 W/(m K).", "By the fitted force constants, the lowest optical mode at Γ is 81 cm⁻¹, moving the atoms mostly along a, with 46% of its kinetic energy on Ba, 28% on O (19% on O4), 14% on V and 13% on Si; and the lowest mode of the waves that double the cell, at the zone-boundary point q = (1, 0, 0) ≡ (0, 1, 0), is 55 cm⁻¹, moving the atoms mostly along a, with 37% of its kinetic energy on O (20% on O4), 28% on Ba, 20% on Si and 15% on V.", "A separate calculation of its harmonic spectrum, by frozen waves, found no imaginary mode at its own wavevectors."]}, "run_times": {"this_property": ["Drawing of randomly displaced supercells: 4 s on 4 vCPUs (AMD EPYC).", "r²SCAN+U single point, 36 runs (spin-polarised): from 30 s (132 atoms, 2 k-points) to 6.1 min (220 atoms, 6 k-points) on 16 vCPUs (AMD EPYC), summing to 57 min.", "PBEsol+U single point, 3 runs (44 atoms, spin-polarised): from 16 s (18 k-points) to 29 s (72 k-points) on 16 vCPUs (AMD EPYC), summing to 62 s.", "PBEsol+U search for the lowest filling of the orbitals (44 atoms, 6 k-points, spin-polarised, light settings): 18 s on 4 vCPUs (AMD EPYC).", "PBEsol+U relaxation (44 atoms, 18 k-points, spin-polarised, 6 steps): 33 s on 16 vCPUs (AMD EPYC).", "PBEsol+U single point with band energies, 2 runs (44 atoms, 72 k-points, spin-polarised): 56 s (bands at 49 k-points) and 75 s (bands at 56 k-points) on 16 vCPUs (AMD EPYC).", "PBEsol+U DFPT permittivity and Born charges with their ground state (44 atoms, 24 k-points, 32-point k-mesh for the field's response in a reduced basis, spin-polarised): 10 min on 16 vCPUs (AMD EPYC).", "phono3py and FourPhonon, phonon Boltzmann transport with three-phonon scattering and randomly sampled four-phonon processes, after a fit of force constants to given forces (22 atoms, 378 three-phonon q-points): 4.2 min on 16 vCPUs (Intel Xeon).", "Together these used 20 vCPU-hours."]}}